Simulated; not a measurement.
{"formula": "HfMnGa2", "space_group": "P4/mmm", "property": "relaxed structure and formation energy", "method": {"name": "r²SCAN", "program": "dft", "known_error": "On magnetic metals in our tests, it missed measured formation enthalpies by 0.08 eV per atom and volumes by 2% on average. Its competing phases and elements may have used any of our builds. Put on one zero, their energies agreed within 0.13 meV per atom in nine of ten, but about one magnetic run in fifty ended in another state."}, "notes": ["A learned potential took the relaxation's first steps, and DFT finished it. No distortion of lower symmetry was looked for, except any that an order of spins or orbitals brings, so the crystal may be unstable against one.", "The values with spin–orbit coupling rest on a further run, with no atom moved and the spins started along c. All the others leave it out.", "The hull is built from a list of measured and predicted phases of these elements, in the same method. Most of those were relaxed by a learned potential and then loosely by DFT, which in a few left the potential's cell as it was.", "In our tests the cohesive energies of 22 transition metals missed by 0.4 eV per atom on average, and a compound carries its elements' errors in proportion.", "The states at the Fermi level are averaged over about 0.1 eV.", "The formation energy is relative to hcp Hf, antiferromagnetic δ-Mn (lower in r²SCAN than its usual form) and α-Ga.", "r²SCAN can give a metal moments that are too large, or that the real one lacks, and can choose the wrong order."], "caution": "Some of these results are doubtful; see the notes after them.", "structure": {"cell": {"a": 4.085, "c": 3.931}, "sites": [["Hf", "1a", 0, 0, 0], ["Mn", "1c", 0.5, 0.5, 0], ["Ga", "2e", 0, 0.5, 0.5]], "relaxed_in": "r²SCAN", "before_relaxation": {"source": "a calculated one from the Alexandria database", "space_group": "P4/mmm", "cell": {"a": 4.017, "c": 4.032}, "sites": [["Hf", "1a", 0, 0, 0], ["Mn", "1c", 0.5, 0.5, 0], ["Ga", "2e", 0, 0.5, 0.5]]}}, "values": {"formation_energy_eV_per_atom": -0.378, "energy_above_hull_meV_per_atom": 51, "cohesive_energy_eV_per_atom": 4.2, "band_gap_eV": 0.0, "states_at_fermi_level_per_eV_per_atom": 0.36, "unenhanced_sommerfeld_coefficient_mJ_per_K2_per_mol_of_atoms": 0.85, "density_g_per_cm3": 9.44, "volume_Å3_per_atom": 16.39, "magnetic_order": "antiferromagnetic", "kind_of_order_is_decided_in_this_method": true, "net_moment_μB_per_formula_unit": 0.0, "formation_energy_with_spin_orbit_eV_per_atom": -0.378, "band_gap_with_spin_orbit_eV": 0.0, "states_at_fermi_level_with_spin_orbit_per_eV_per_atom": 0.36, "dimensions_of_bonding": 3, "is_polar": false, "nearest_neighbours_Å": {"Hf–Ga": 2.83, "Mn–Ga": 2.83}, "neighbours": {"Hf": "8 Ga at 2.83 Å and 4 Mn at 2.89 Å [cuboctahedron]", "Mn": "8 Ga at 2.83 Å and 4 Hf at 2.89 Å [cuboctahedron]", "Ga": "4 Hf at 2.83 Å, 4 Mn at 2.83 Å and 4 Ga at 2.89 Å [cuboctahedron]"}, "shortest_distances_of_other_pairs_Å": {"Hf–Hf": 3.93, "Mn–Mn": 3.93}, "lowest_mixture_of_other_formulas": [{"formula": "Hf3Mn2Ga6", "space_group": "Pmmn", "share_of_atoms": 0.786, "formation_energy_eV_per_atom": -0.46, "structure_is_from": "the Materials Project"}, {"formula": "Mn3Ga", "space_group": "I4/mmm", "share_of_atoms": 0.143, "formation_energy_eV_per_atom": -0.172, "structure_is_from": "the Materials Project"}, {"formula": "HfGa", "space_group": "I4_1/amd", "share_of_atoms": 0.071, "formation_energy_eV_per_atom": -0.604, "structure_is_by_analogy": true}], "energy_above_that_mixture_meV_per_atom": 51}, "notes_on_the_results": {"notes": ["Another structure of this formula, one from the Materials Project in space group Pnma, lies 51 meV per atom below the crystal. That structure has a formation energy of −0.430 eV per atom and 16.1 Å³ per atom, and is listed with 48 atoms in its primitive cell. On its own mesh of k-points, that structure's gap is zero in r²SCAN. The Materials Project or the COD lists a sample in that space group.", "The HfGa in the mixture lies 29 meV per atom below a measured form, which is in space group Pbcm (COD 1522450).", "In its magnetic order, a distortion strains the crystal by up to 0.3%, which is averaged out in the structure that is given."]}, "run_times": {"relaxation_and_ground_state": ["The learned potential PET-OMat, first guess at the structure, which DFT may not use (4 atoms): 15 s on 4 vCPUs (AMD EPYC).", "r²SCAN single point, 9 runs (spin-polarised): from 7 s (4 atoms, 128 k-points) to 28 s (8 atoms, 216 k-points, light settings) on 4 vCPUs (Intel Xeon), summing to 2.3 min.", "r²SCAN single point, 2 runs (spin-polarised): 26 s (16 atoms, 160 k-points, light settings) and 38 s (8 atoms, 1,728 k-points) on 16 vCPUs (Intel Xeon).", "r²SCAN relaxation (4 atoms, 588 k-points, spin-polarised, 5 steps): 24 s on 4 vCPUs (Intel Xeon).", "r²SCAN relaxation, 6 runs (spin-polarised): from 11 s (4 atoms, 3,168 k-points, 5 steps) to 22 s (8 atoms, 1,728 k-points, 4 steps) on 16 vCPUs, summing to 1.7 min.", "r²SCAN single point with band energies (8 atoms, 1,728 k-points, bands at 274 k-points, spin-polarised): 41 s on 16 vCPUs (Intel Xeon).", "r²SCAN single point with density of states (8 atoms, 175 k-points, 1,400-point k-mesh for the density of states, spin-polarised): 16 s on 16 vCPUs (Intel Xeon).", "r²SCAN+SOC single point with density of states (8 atoms, 175 k-points, 1,400-point k-mesh for the density of states): 51 s on 16 vCPUs (Intel Xeon).", "Together these used 84 vCPU-minutes."]}}